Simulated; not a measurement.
{"series": "Core levels of the products of the adsorption of the compounds MCl3 on bare Si(100), with buckled dimers (p(2×2))", "what_changes": "the central atom M", "about": "These values are gathered from the members' own records, and the series may have further members that aren't given here. A pair of members is compared in the methods that have both. The methods disagree on it if two put it in opposite orders, each by more than any stated margin, and it's otherwise too close to tell if one is within that margin. Signs are counted likewise. A percentage is null where the mean size is within the margin. Agreement between methods doesn't show that they're right.", "quantities": [{"quantity": "shift of the named atom's line from the free molecule's, in eV", "methods_and_checks": ["Plane-wave PAW DFT in VASP 6.6.1, as the difference of total energies with and without a core hole, corrected on a surface for the hole's periodic images. Each functional takes the same structure, which r²SCAN+rVV10 in our DFT code relaxed, mostly from a learned potential's proposal. Each element's binding energies are tied to one measured line, so the functionals' agreement on their size shows little, and it's their changes between members that test them. The runs have a frozen core, and on our test molecules r²SCAN's 2p shifts of Al, Si, P and S were on average 6 to 7% larger than all-electron PySCF's, by up to 0.6 eV, and some metals' were off by as large a share or more. A small shift whose initial- and final-state parts nearly cancel can be off by a larger one. A member with unlike atoms of an element gives the sort that its note names. Unless the quantity names an element, that atom can be of another element from one member to the next, as the one that binds comes first. Outside metals each face has its own zero, its vacuum level, so a change of binding energy between faces includes that of their potentials, and spectra wouldn't show it as it stands. Members can differ in their site and coverage, and their own records have the known errors."], "members": [{"member": "BCl3", "note": "1s of B in BCl2, bonded to 2 Cl, and to Si of the surface; counted from free BCl3's B bonded to 3 Cl; its own record has a doubt; its sort is unchecked against measurements. Its energy was slow to settle, probably as electrons drifted into a level that the hole pulls down, so every functional's value may include some or all of that transfer.", "r²SCAN": -3.9, "HSE06": -3.77, "PBEsol": -3.77}, {"member": "PCl3", "note": "2p3/2 of P, bonded to 2 Si of the surface; counted from free PCl3's P bonded to 3 Cl; its sort is unchecked against measurements", "r²SCAN": -6.82, "HSE06": -6.94, "PBEsol": -6.54}, {"member": "InCl3", "note": "3d5/2 of In, bonded to 2 Si of the surface; counted from free InCl3's In bonded to 3 Cl; its own record has a doubt; its sort is unchecked against measurements. Its energy was slow to settle, probably as electrons drifted into a level that the hole pulls down, so every functional's value may include some or all of that transfer.", "r²SCAN": -3.48, "HSE06": -3.4, "PBEsol": -3.49}], "agreement": {"margin": 0.1, "all methods": {"on_each_member's_sign": {"agree": 3, "disagree": 0}, "on_each_pair's_order": {"agree": 3, "disagree": 0}}, "HSE06 against r²SCAN": {"on_each_member's_sign": {"agree": 3, "disagree": 0}, "on_each_pair's_order": {"agree": 3, "disagree": 0}, "mean_difference": 0.03, "mean_absolute_difference_as_percent_of_the_mean_size": 2.3, "mean_absolute_difference_in_changes_between_members_as_percent_of_their_mean_size": 7.5}, "PBEsol against r²SCAN": {"on_each_member's_sign": {"agree": 3, "disagree": 0}, "on_each_pair's_order": {"agree": 3, "disagree": 0}, "mean_difference": 0.133, "mean_absolute_difference_as_percent_of_the_mean_size": 3.0, "mean_absolute_difference_in_changes_between_members_as_percent_of_their_mean_size": 8.7}}}, {"quantity": "Cl 2p3/2 binding energy from the clean face's vacuum level, in eV", "methods_and_checks": ["Plane-wave PAW DFT in VASP 6.6.1, as the difference of total energies with and without a core hole, corrected on a surface for the hole's periodic images. Each functional takes the same structure, which r²SCAN+rVV10 in our DFT code relaxed, mostly from a learned potential's proposal. Each element's binding energies are tied to one measured line, so the functionals' agreement on their size shows little, and it's their changes between members that test them. The runs have a frozen core, and on our test molecules r²SCAN's 2p shifts of Al, Si, P and S were on average 6 to 7% larger than all-electron PySCF's, by up to 0.6 eV, and some metals' were off by as large a share or more. A small shift whose initial- and final-state parts nearly cancel can be off by a larger one. A member with unlike atoms of an element gives the sort that its note names. Unless the quantity names an element, that atom can be of another element from one member to the next, as the one that binds comes first. Outside metals each face has its own zero, its vacuum level, so a change of binding energy between faces includes that of their potentials, and spectra wouldn't show it as it stands. Members can differ in their site and coverage, and their own records have the known errors."], "members": [{"member": "BCl3", "note": "2p3/2 of Cl, bonded to Si of the surface; its sort is unchecked against measurements", "r²SCAN": 204.02, "HSE06": 203.96, "PBEsol": 203.96}, {"member": "PCl3", "note": "2p3/2 of Cl, bonded to Si of the surface; its sort is unchecked against measurements", "r²SCAN": 204.03, "HSE06": 203.97, "PBEsol": 203.96}, {"member": "GaCl3", "note": "2p3/2 of Cl, bonded to Si of the surface; its sort is unchecked against measurements", "r²SCAN": 204.11, "HSE06": 204.04, "PBEsol": 204.07}, {"member": "InCl3", "note": "2p3/2 of Cl, bonded to Si of the surface; the mean of 1 at 203.74 and 2 at 204.08 in r²SCAN; its sort is unchecked against measurements", "r²SCAN": 203.97, "HSE06": 203.91, "PBEsol": 203.9}], "agreement": {"margin": 0.1, "all methods": {"on_each_member's_sign": {"agree": 4, "disagree": 0}, "on_each_pair's_order": {"agree": 1, "disagree": 0, "too_close_to_tell": 5}}, "HSE06 against r²SCAN": {"on_each_member's_sign": {"agree": 4, "disagree": 0}, "on_each_pair's_order": {"agree": 1, "disagree": 0, "too_close_to_tell": 5}, "mean_difference": -0.0625, "mean_absolute_difference_as_percent_of_the_mean_size": 0.0, "mean_absolute_difference_in_changes_between_members_as_percent_of_their_mean_size": null}, "PBEsol against r²SCAN": {"on_each_member's_sign": {"agree": 4, "disagree": 0}, "on_each_pair's_order": {"agree": 1, "disagree": 0, "too_close_to_tell": 5}, "mean_difference": -0.06, "mean_absolute_difference_as_percent_of_the_mean_size": 0.0, "mean_absolute_difference_in_changes_between_members_as_percent_of_their_mean_size": null}}}, {"quantity": "shift from the substrate's own line, of a surface atom that the species has changed, in eV", "methods_and_checks": ["Plane-wave PAW DFT in VASP 6.6.1, as the difference of total energies with and without a core hole, corrected on a surface for the hole's periodic images. Each functional takes the same structure, which r²SCAN+rVV10 in our DFT code relaxed, mostly from a learned potential's proposal. Each element's binding energies are tied to one measured line, so the functionals' agreement on their size shows little, and it's their changes between members that test them. The runs have a frozen core, and on our test molecules r²SCAN's 2p shifts of Al, Si, P and S were on average 6 to 7% larger than all-electron PySCF's, by up to 0.6 eV, and some metals' were off by as large a share or more. A small shift whose initial- and final-state parts nearly cancel can be off by a larger one. A member with unlike atoms of an element gives the sort that its note names. Unless the quantity names an element, that atom can be of another element from one member to the next, as the one that binds comes first. Outside metals each face has its own zero, its vacuum level, so a change of binding energy between faces includes that of their potentials, and spectra wouldn't show it as it stands. Members can differ in their site and coverage, and their own records have the known errors."], "members": [{"member": "BCl3", "note": "2p3/2 of surface Si bonded to 3 Si, and to B of the species; its sort is unchecked against measurements", "r²SCAN": 0.12, "HSE06": 0.15, "PBEsol": 0.1}, {"member": "PCl3", "note": "2p3/2 of surface Si bonded to 3 Si, and to Cl of the species; its sort is unchecked against measurements", "r²SCAN": 0.84, "HSE06": 0.86, "PBEsol": 0.77}, {"member": "GaCl3", "note": "2p3/2 of surface Si bonded to 3 Si, and to Cl of the species; its sort is unchecked against measurements", "r²SCAN": 0.88, "HSE06": 0.91, "PBEsol": 0.8}, {"member": "InCl3", "note": "2p3/2 of surface Si bonded to 3 Si, and to Cl of the species; its sort is unchecked against measurements", "r²SCAN": 0.93, "HSE06": 0.95, "PBEsol": 0.84}], "agreement": {"margin": 0.1, "all methods": {"on_each_member's_sign": {"agree": 3, "disagree": 0, "too_close_to_tell": 1}, "on_each_pair's_order": {"agree": 3, "disagree": 0, "too_close_to_tell": 3}}, "HSE06 against r²SCAN": {"on_each_member's_sign": {"agree": 4, "disagree": 0}, "on_each_pair's_order": {"agree": 3, "disagree": 0, "too_close_to_tell": 3}, "mean_difference": 0.025, "mean_absolute_difference_as_percent_of_the_mean_size": 3.6, "mean_absolute_difference_in_changes_between_members_as_percent_of_their_mean_size": 1.6}, "PBEsol against r²SCAN": {"on_each_member's_sign": {"agree": 3, "disagree": 0, "too_close_to_tell": 1}, "on_each_pair's_order": {"agree": 3, "disagree": 0, "too_close_to_tell": 3}, "mean_difference": -0.065, "mean_absolute_difference_as_percent_of_the_mean_size": 9.4, "mean_absolute_difference_in_changes_between_members_as_percent_of_their_mean_size": 8.9}}}]}